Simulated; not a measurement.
{"formula": "ScHfTi", "space_group": "Cmcm", "property": "Bader charges", "method": {"name": "r²SCAN, with Bader's analysis of the density", "program": "our DFT code", "known_error": "In our tests on over 100 crystals, our DFT code's and VASP's mean charges of an element differed by 0.01 e in the median, and by about 0.3 e at most, in perchlorates, where our DFT code's match a calculation with all the electrons."}, "notes": ["A Bader charge is not an oxidation state: in a salt it's usually smaller, and in an alloy it also counts how the atoms share the space.", "Our own script averages the atoms' charges, and gives any maximum of the density on a bond between two like atoms of a non-metal or metalloid to those atoms.", "Electrons between the atoms, as in an electride, count as an atom's unless the density has a maximum there.", "The values leave out spin–orbit coupling."], "values": {"mean_charges_e": {"Sc": 1.0, "Hf": -0.95, "Ti": -0.04}, "mean_basin_volumes_Å3": {"Sc": 14.9, "Hf": 29.8, "Ti": 18.8}}, "structure": {"cell": {"a": 3.143, "b": 16.514, "c": 4.897}, "sites": [["Sc", "4c", 0, 0.2164, 0.25], ["Hf", "4c", 0, 0.8983, 0.25], ["Ti", "4c", 0, 0.5515, 0.25]], "relaxed_in": "r²SCAN", "starting_structure": "a calculated one from the Alexandria database"}, "ground_state": {"method": "r²SCAN", "program": "our DFT code", "energy_above_hull_meV_per_atom": 52, "magnetic_order": "none"}, "run_times": {"this_property": ["Our DFT code, r²SCAN single point with Bader charges (6 atoms, 864 k-points): 49 s on 4 vCPUs (AMD EPYC)."]}}